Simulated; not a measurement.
{"material": "amorphous SiO₂/largely crystalline HfO₂ with an oxide layer of 75% Lu and 25% Al", "family": "dipole layers between amorphous silica and largely crystalline hafnia", "design": {"dopant": "Al", "codopant": "Lu", "share": 75}, "added_cations_1e14_per_cm2": {"Al": 1.81, "Lu": 5.44}, "method": "Learned potentials made this structure. NEP89 quenched the two films, and PET-MAD relaxed them, and then, with every mass set to 25 u, melted the middle of the stack at 5000 K, held it at 3200 K for 4.5 ps, cooled it to 1400 K in 9 ps and then to 100 K, and relaxed it. r²SCAN at 500 eV (PAW, Γ point, dipole correction) then relaxed it for up to 12 steps, towards 0.12 eV/Å. Atoms tagged 0 stayed where the potentials put them, and those tagged 2 moved as one body. The undoped stacks' and crystalline oxides' values were calculated beforehand in the DFT code, with the same PAW files. A threshold shift is the vacuum step of a blank, which is the same stack with a layer of HfO₂, less this stack's.", "check_against_measurements": "This method missed its check: for six elements, differences between mean shifts were 0.32 V off, where 0.25 was allowed and predicting no change gives 0.44. That supports a large change's direction, and not its size. The other quantities are unchecked. Measured with Al alone, in other stacks: +40 mV for each 10¹⁴/cm² (Suarez-Segovia et al., IEEE Electron Device Letters), and +0.12 V for 0.56 nm of its oxide (Zheng et al., IEEE Transactions on Electron Devices, 2022). No measured shift was compared for Lu.", "limits": "There is no silicon channel, gate metal or fixed charge, and the layer was put at the interface by hand. The potentials have no explicit long-range electrostatics. PET-MAD's energies favour large dipoles more than r²SCAN's do, so it probably exaggerates differences between layers. The slab's free faces can set its gap. The melt's height is fixed by an assumed volume for each oxide, which the added thickness mostly repeats.", "note": "This is one small glass. Its step scatters from glass to glass by 0.6 to 1.2 V, depending on the layer, so only the mean of many is a prediction. A state's shares are as the DFT code divides it among the atoms, and another division would give other shares.", "zero_of_the_shifts": "The blank only adds HfO₂ to HfO₂, which should shift nothing, yet its vacuum step lies 0.26 ± 0.05 V from that of the stack with no layer, for an unknown cause. So the zero of these shifts is unsure by about that much, and those from the blank were mostly more negative than the measured ones. This layer's mean shift is negative from the blank and positive from the stack with no layer, so the calculation doesn't show which way it moves a threshold.", "threshold_shift_of_all_cells_V": {"mean": -0.116, "standard_error": 0.075, "cells": 128, "mean_from_the_stack_with_no_layer": 0.149}, "r2SCAN": {"vacuum_step_hafnia_less_silica_eV": -1.361, "slab_gap_eV": 3.96, "highest_filled_state_shares": {"Si": 0.02, "O": 0.91, "Hf": 0.0, "Lu": 0.06, "Al": 0.01}, "lowest_empty_state_shares": {"Si": 0.0, "O": 0.4, "Hf": 0.6, "Lu": 0.0, "Al": 0.0}, "threshold_shift_V": -0.167, "largest_force_left_eV_per_angstrom": 0.496, "dopants": {"Al": {"effective_coordination_number": 4.14, "oxygen_bond_angstrom": 1.794, "share_of_its_oxygens_on_Si": 0.33, "share_of_its_oxygens_on_Hf": 0.67}, "Lu": {"effective_coordination_number": 4.76, "oxygen_bond_angstrom": 2.173, "share_of_its_oxygens_on_Si": 0.48, "share_of_its_oxygens_on_Hf": 0.43}}, "Si_O_Si_bridges": 43, "oxygens_on_one_Si": 10, "O_O_bonds": 0}, "structure_from_the_learned_potentials": {"cell_angstrom": [10.5, 10.5, 29.0], "elements": "Si O O O O O O O O O Si O Si O O Si Si Si O O O O Si O O O O O Si O O Si O O O Si Si O O O O O O O O Si O Si O O Si Si Si O Si Si Si Si O O Si O O Si O O O Si O O Si O O O Hf Hf Hf O O Hf Hf O O O O Hf O O O Hf O O Hf O O O Hf O O Hf Hf Hf O Hf O O O O Hf O Hf O O O Hf Hf O O O O Hf O Hf O Hf O O O O Hf O O O O O O O Hf O O O O Hf Hf O Lu Al O Lu Lu Lu O O O O O O O O O Lu O Lu Al", "tags": "10111111100010110000100100100100111111000100100010111111100011001100011121121111111122221112121212122121122122222111212221212212122211211121122211111111111111111111", "positions_angstrom": [[6.565, 6.643, 13.714], [1.604, 3.578, 8.69], [8.943, 1.78, 9.606], [0.596, 2.632, 11.036], [8.388, 4.452, 11.309], [8.143, 9.891, 10.109], [6.853, 1.409, 11.579], [4.514, 5.524, 10.844], [5.146, 9.259, 10.896], [5.848, 6.997, 9.053], [1.526, 3.075, 7.157], [8.261, 9.441, 5.425], [7.766, 0.13, 11.546], [1.726, 1.472, 7.091], [9.941, 6.706, 11.749], [0.435, 7.942, 11.961], [8.939, 3.014, 6.072], [4.393, 4.19, 7.099], [9.164, 0.213, 7.549], [5.529, 4.785, 6.04], [4.753, 9.9, 13.548], [5.599, 0.946, 6.254], [9.341, 0.075, 5.931], [5.569, 2.847, 16.162], [7.541, 5.536, 7.61], [2.897, 3.779, 6.493], [5.134, 3.558, 12.658], [0.413, 10.182, 5.669], [8.28, 0.438, 8.869], [1.653, 7.049, 12.712], [4.138, 5.215, 8.331], [7.196, 8.347, 6.058], [1.456, 5.094, 10.863], [7.606, 6.597, 12.503], [0.421, 0.336, 9.874], [10.097, 1.435, 10.676], [1.374, 9.612, 9.549], [6.909, 7.544, 14.969], [1.435, 9.415, 7.909], [3.192, 10.084, 6.021], [8.231, 4.339, 5.368], [0.128, 9.002, 13.137], [5.116, 2.912, 7.794], [6.744, 0.899, 8.584], [8.287, 6.723, 9.856], [7.1, 5.345, 6.05], [7.702, 2.66, 7.095], [7.386, 6.855, 8.554], [2.81, 10.049, 10.133], [7.171, 6.848, 5.37], [1.687, 3.59, 10.294], [4.458, 6.328, 9.44], [4.037, 4.252, 11.746], [9.325, 0.769, 12.022], [4.121, 9.257, 9.636], [8.538, 6.032, 11.32], [5.557, 9.004, 12.464], [1.708, 10.411, 6.653], [7.702, 8.119, 7.587], [9.097, 1.572, 5.28], [4.026, 9.709, 15.01], [0.448, 4.654, 13.326], [4.488, 10.1, 8.25], [6.295, 1.896, 7.392], [0.817, 8.396, 10.453], [3.035, 4.868, 12.935], [5.653, 8.899, 6.075], [4.717, 10.113, 6.641], [10.487, 3.394, 6.583], [3.187, 3.217, 10.812], [1.523, 5.419, 12.464], [3.573, 7.704, 9.415], [4.677, 6.047, 23.72], [0.958, 6.03, 20.086], [4.952, 5.762, 18.209], [6.116, 9.55, 22.193], [10.408, 2.488, 18.024], [4.507, 5.602, 16.371], [3.34, 9.246, 18.918], [8.015, 0.657, 19.562], [1.991, 7.851, 19.561], [8.281, 10.016, 15.607], [6.424, 2.648, 20.048], [6.342, 5.925, 20.103], [2.236, 6.049, 23.669], [0.866, 2.549, 22.188], [9.928, 9.548, 23.72], [5.001, 0.8, 21.902], [3.222, 6.265, 19.107], [5.444, 2.528, 18.185], [8.858, 9.254, 19.54], [10.25, 7.799, 21.905], [5.263, 9.712, 18.299], [5.002, 7.798, 21.906], [4.222, 1.033, 18.818], [10.252, 4.3, 21.904], [9.497, 9.222, 17.308], [2.236, 2.549, 23.661], [9.112, 7.319, 16.699], [8.782, 4.297, 23.297], [6.119, 2.548, 22.198], [7.756, 4.349, 19.667], [9.928, 6.048, 23.72], [7.418, 7.765, 19.483], [2.514, 3.217, 15.537], [5.001, 4.297, 21.906], [2.277, 0.796, 21.706], [6.664, 0.871, 18.103], [0.867, 6.049, 22.194], [2.236, 9.552, 23.666], [3.529, 4.296, 23.294], [7.486, 2.551, 23.676], [7.529, 4.294, 21.713], [9.445, 0.708, 18.048], [2.232, 4.446, 19.577], [10.284, 6.099, 17.651], [7.529, 0.804, 21.713], [1.291, 2.502, 19.981], [7.528, 7.798, 21.712], [4.676, 9.548, 23.717], [3.53, 0.797, 23.291], [8.992, 2.708, 19.498], [6.116, 6.047, 22.196], [6.634, 4.341, 17.983], [3.53, 7.797, 23.295], [7.486, 9.552, 23.666], [6.34, 9.617, 20.068], [2.279, 4.3, 21.707], [1.128, 9.659, 20.119], [8.781, 7.798, 23.296], [9.93, 2.547, 23.717], [10.25, 0.798, 21.902], [9.354, 4.025, 16.891], [1.038, 4.277, 18.01], [4.677, 2.546, 23.72], [4.021, 3.864, 18.823], [3.184, 0.521, 15.364], [2.37, 0.644, 19.525], [7.486, 6.05, 23.668], [1.685, 1.329, 17.767], [8.736, 6.088, 19.153], [2.279, 7.798, 21.711], [0.866, 9.549, 22.192], [8.782, 0.798, 23.296], [0.646, 7.908, 18.102], [4.312, 4.142, 14.912], [6.948, 8.945, 15.912], [8.285, 2.6, 14.327], [7.456, 3.84, 15.8], [0.56, 4.061, 15.267], [7.258, 3.206, 12.536], [7.156, 9.473, 12.519], [3.14, 8.397, 15.102], [5.275, 9.622, 16.153], [0.85, 6.06, 15.904], [5.341, 7.453, 12.932], [0.324, 9.641, 15.844], [7.337, 8.879, 17.651], [0.283, 1.892, 15.718], [6.458, 5.087, 14.284], [1.18, 7.942, 14.906], [5.523, 7.66, 18.488], [9.67, 0.466, 14.462], [2.036, 1.584, 16.029]]}, "structure_after_r2SCAN": {"cell_angstrom": [10.5, 10.5, 29.0], "elements": "Si O O O O O O O O O Si O Si O O Si Si Si O O O O Si O O O O O Si O O Si O O O Si Si O O O O O O O O Si O Si O O Si Si Si O Si Si Si Si O O Si O O Si O O O Si O O Si O O O Hf Hf Hf O O Hf Hf O O O O Hf O O O Hf O O Hf O O O Hf O O Hf Hf Hf O Hf O O O O Hf O Hf O O O Hf Hf O O O O Hf O Hf O Hf O O O O Hf O O O O O O O Hf O O O O Hf Hf O Lu Al O Lu Lu Lu O O O O O O O O O Lu O Lu Al", "tags": "10111111100010110000100100100100111111000100100010111111100011001100011121121111111122221112121212122121122122222111212221212212122211211121122211111111111111111111", "positions_angstrom": [[6.664, 6.823, 13.555], [1.604, 3.578, 8.69], [8.952, 1.816, 9.536], [0.54, 2.765, 11.026], [8.436, 4.567, 11.277], [8.184, 9.93, 10.136], [6.857, 1.5, 11.494], [4.542, 5.553, 10.829], [5.18, 9.296, 10.843], [5.848, 6.997, 9.053], [1.526, 3.075, 7.157], [8.261, 9.441, 5.425], [7.781, 0.229, 11.534], [1.726, 1.472, 7.091], [9.931, 6.821, 11.794], [0.437, 8.071, 11.879], [8.939, 3.014, 6.072], [4.393, 4.19, 7.099], [9.164, 0.213, 7.549], [5.529, 4.785, 6.04], [4.725, 10.163, 13.397], [5.599, 0.946, 6.254], [9.341, 0.075, 5.931], [5.831, 3.162, 15.975], [7.541, 5.536, 7.61], [2.897, 3.779, 6.493], [5.099, 3.608, 12.634], [0.413, 10.182, 5.669], [8.28, 0.438, 8.869], [1.707, 7.22, 12.571], [4.138, 5.215, 8.331], [7.196, 8.347, 6.058], [1.474, 5.212, 10.777], [7.465, 6.828, 12.168], [0.489, 0.451, 9.874], [10.103, 1.535, 10.62], [1.36, 9.669, 9.526], [7.261, 7.604, 14.814], [1.435, 9.415, 7.909], [3.192, 10.084, 6.021], [8.231, 4.339, 5.368], [0.186, 9.202, 12.978], [5.116, 2.912, 7.794], [6.744, 0.899, 8.584], [8.425, 6.766, 9.739], [7.1, 5.345, 6.05], [7.702, 2.66, 7.095], [7.386, 6.855, 8.554], [2.801, 10.036, 10.144], [7.171, 6.848, 5.37], [1.662, 3.679, 10.282], [4.452, 6.341, 9.422], [4.005, 4.314, 11.726], [9.316, 0.921, 11.977], [4.113, 9.264, 9.624], [8.577, 6.148, 11.232], [5.552, 9.173, 12.426], [1.708, 10.411, 6.653], [7.702, 8.119, 7.587], [9.097, 1.572, 5.28], [4.205, 9.918, 14.942], [0.469, 4.834, 13.244], [4.488, 10.1, 8.25], [6.295, 1.896, 7.392], [0.725, 8.441, 10.333], [3.028, 5.005, 12.878], [5.653, 8.899, 6.075], [4.717, 10.113, 6.641], [10.487, 3.394, 6.583], [3.139, 3.269, 10.831], [1.54, 5.598, 12.368], [3.571, 7.711, 9.405], [4.944, 6.522, 23.457], [1.218, 6.487, 19.846], [5.184, 6.202, 17.917], [6.383, 10.025, 21.93], [10.639, 2.951, 17.786], [4.757, 5.909, 16.102], [3.548, 9.701, 18.653], [8.183, 1.173, 19.29], [2.212, 8.299, 19.299], [8.522, 10.296, 15.347], [6.71, 3.062, 19.768], [6.604, 6.385, 19.838], [2.502, 6.524, 23.406], [1.132, 3.024, 21.925], [10.195, 10.023, 23.457], [5.268, 1.274, 21.639], [3.424, 6.729, 18.744], [5.658, 2.942, 17.962], [9.075, 9.804, 19.277], [10.517, 8.274, 21.642], [5.433, 10.132, 18.016], [5.269, 8.272, 21.644], [4.438, 1.478, 18.606], [10.518, 4.774, 21.641], [9.82, 9.751, 17.116], [2.502, 3.024, 23.398], [9.802, 7.934, 16.036], [9.049, 4.772, 23.034], [6.386, 3.023, 21.935], [8.013, 4.858, 19.377], [10.195, 6.523, 23.457], [7.662, 8.239, 19.227], [2.73, 3.229, 15.35], [5.268, 4.772, 21.643], [2.544, 1.271, 21.443], [6.847, 1.234, 17.804], [1.134, 6.524, 21.931], [2.502, 10.027, 23.404], [3.796, 4.771, 23.031], [7.753, 3.026, 23.413], [7.796, 4.769, 21.45], [9.538, 1.232, 17.732], [2.478, 4.916, 19.309], [10.53, 6.548, 17.248], [7.796, 1.279, 21.45], [1.549, 2.98, 19.741], [7.795, 8.273, 21.449], [4.943, 10.022, 23.454], [3.796, 1.272, 23.029], [9.23, 3.221, 19.24], [6.383, 6.522, 21.933], [6.877, 4.764, 17.72], [3.797, 8.272, 23.032], [7.753, 10.027, 23.404], [6.548, 10.076, 19.777], [2.546, 4.775, 21.445], [1.366, 10.111, 19.878], [9.048, 8.273, 23.033], [10.197, 3.022, 23.454], [10.517, 1.273, 21.639], [9.6, 4.645, 16.605], [1.287, 4.716, 17.746], [4.944, 3.021, 23.457], [4.292, 4.338, 18.617], [3.521, 0.739, 15.531], [2.606, 1.095, 19.312], [7.753, 6.524, 23.406], [1.77, 1.648, 17.618], [8.948, 6.6, 18.737], [2.546, 8.273, 21.448], [1.133, 10.024, 21.929], [9.049, 1.273, 23.034], [0.789, 8.392, 17.934], [4.464, 4.286, 14.786], [7.299, 9.096, 15.649], [8.327, 2.776, 14.189], [7.68, 4.221, 15.594], [0.996, 4.438, 15.17], [7.238, 3.322, 12.432], [7.152, 9.62, 12.54], [3.235, 8.682, 15.05], [5.605, 9.74, 15.907], [1.347, 6.427, 15.726], [5.349, 7.67, 13.038], [0.722, 10.421, 15.656], [7.818, 9.026, 17.345], [0.333, 2.424, 15.672], [6.607, 5.237, 14.014], [1.199, 8.391, 14.794], [5.772, 8.115, 18.234], [9.702, 1.072, 14.306], [2.017, 1.584, 15.847]]}, "run_times": ["melt and quench of 2 cells with the learned potential PET-MAD, 64 runs (164 atoms): 2,341 to 5,345 s each on 4 vCPUs (AMD EPYC, Intel Xeon).", "r²SCAN relaxation, 128 runs (164 atoms): 129 to 1,800 s each on 16 vCPUs (AMD EPYC, Intel Xeon).", "HSE06 single point, 4 runs (164 atoms): 453 to 1,175 s each on 16 vCPUs (AMD EPYC, Intel Xeon)."]}